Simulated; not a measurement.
{"formula": "Nb2VAlB8", "space_group": "P6/mmm", "property": "plasma frequency and Fermi velocity", "method": {"name": "r²SCAN", "program": "The DFT code and BoltzTraP2 26.3.1", "known_error": "In our tests on 28 metals, its plasma frequencies missed the measured ones by 13% in the median and were mostly too high, most of all in the magnets Fe and FeSn, at 1.7 and 2.6 times the measured."}, "notes": ["BoltzTraP2 interpolated the bands from 1056 irreducible k-points. The sums over the Fermi surface are at 300 K, without spin–orbit coupling. The plasma frequency is Drude's, unscreened. All electrons are taken to have one mean free path λ, which isn't calculated. Correlations that make electrons heavier are left out."], "values": {"plasma_frequency_eV": 5.39, "rms_fermi_velocity_1e5_m_per_s": 5.96, "resistivity_times_mean_free_path_1e-16_ohm_m2": 10.5, "lowest_plasma_frequency_eV": 4.9, "highest_plasma_frequency_eV": 5.62, "resistivity_times_mean_free_path_along_best_axis_1e-16_ohm_m2": 9.42, "resistivity_times_mean_free_path_along_worst_axis_1e-16_ohm_m2": 13.4}, "structure": {"cell": {"a": 3.025, "c": 13.169}, "sites": [["Nb", "2e", 0, 0, 0.2397], ["V", "1a", 0, 0, 0], ["Al", "1b", 0, 0, 0.5], ["B", "4h", "1/3", "2/3", 0.1139], ["B", "4h", "1/3", "2/3", 0.3773]], "relaxed_in": "r²SCAN", "starting_structure": "a calculated one, made by putting other elements into a structure from the Materials Project or the Crystallography Open Database and relaxing it with the learned potential PET-OMat"}, "ground_state": {"method": "r²SCAN", "program": "dft", "energy_above_hull_meV_per_atom": 33, "magnetic_order": "none"}, "notes_on_the_results": {"notes": ["The plasma frequency is 5.62 eV in the ab plane and 4.90 along c, with a root mean square of 5.39. On their own k-mesh, these sums have 0.27 states per eV and atom at the Fermi level.", "The resistivity times λ is 9.42 × 10⁻¹⁶ Ω m² in the ab plane and 13.4 along c, with a harmonic mean of 10.5."]}, "run_times": {"this_property": ["r²SCAN single point with band energies (12 atoms, 507 k-points, bands at 81 k-points): 9 s on 4 vCPUs (AMD EPYC).", "r²SCAN single point with band energies, 6 runs (12 atoms, 507 k-points): from 6 s (bands at 156 k-points) to 13 s (bands at 1,056 k-points) on 16 vCPUs (AMD EPYC), summing to 53 s.", "BoltzTraP2, band interpolation and Boltzmann transport, 4 runs (12 atoms, 6 bands): from 6 s (81 irreducible k-points) to 22 s (1,056 irreducible k-points) on 4 vCPUs (AMD EPYC), summing to 41 s.", "Together these used 17 vCPU-minutes."]}}